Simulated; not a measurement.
{"formula": "Ca2PdN", "space_group": "Cmcm", "property": "orbital make-up of the electronic states", "method": {"name": "r²SCAN, with Löwdin's projections of the states", "program": "our DFT code", "known_error": "In our tests on 61 crystals, our DFT code and VASP agreed within 0.05 eV on a centre and 1 point on a share nine times in ten, but another choice of orbitals often changes a share by 10 to 60% of itself, and typically moves a centre by 0.1 eV, or by 0.3 for an early metal's d and 0.7 for a metal's p."}, "notes": ["Our DFT code projects the states on free atoms' orbitals, made orthogonal by Löwdin's method, and our own script averages over energy, so counts and shares are approximate.", "A shell's centre is the mean energy of the middle 80% of its filled states, over all its element's atoms, and its marks are the means around their 10% and 90% points. Its count includes its share of the bonds, so a formally empty shell has one too.", "What a shell has below the lowest energy that is counted, as in the 2s bands of N, O and F, is left out, so its count can be short.", "Energies are from the Fermi level, and states are counted down to −12 eV. A shell may have gaps between its marks, so its centre is a mean and needn't be a level. Weight in a distant band can pull a mark far out, and the centre too.", "Densities of states are of both spins, and are converged to about 5%, except beside narrow peaks and in dips. Those at the Fermi level are averaged over about 0.1 eV, so beside a steep edge they take in its tail.", "The rest of the states lies in shells that aren't named, such as most elements' outer s, or in no orbital, as between the atoms. Most metals' empty p shells aren't projected on, so their neighbours' counts and shares take in part of that weight.", "The empty d shell of Ca is projected on for the shares, and not for the counts.", "The d shell of Ca is wide enough to take in part of the neighbours' states, so its weight at the Fermi level can be too high."], "values": {"filled_shells": {"Pd 4d": {"electrons_per_atom": 9.7, "centre_eV": -2.17, "lower_mark_eV": -3.2, "upper_mark_eV": -1.0}, "N 2p": {"electrons_per_atom": 4.8, "centre_eV": -1.13, "lower_mark_eV": -2.1, "upper_mark_eV": -0.6}}, "states_at_the_fermi_level_per_eV_per_atom": 0.18, "mean_states_per_eV_per_atom_in_ranges_from_the_fermi_level": {"−1.5 to 0 eV": 1.13, "−0.3 to 0 eV": 0.2, "0 to 0.3 eV": 0.2, "0 to 1.5 eV": 0.18}, "shares_at_the_fermi_level_percent": {"Pd 4d": 32, "Ca 3d": 18, "N 2p": 13, "the rest": 38}, "states_at_the_fermi_level_per_eV_per_atom_of_its_element": {"Ca 3d": 0.065, "Pd 4d": 0.24, "N 2p": 0.094}}, "structure": {"cell": {"a": 3.512, "b": 17.788, "c": 4.846}, "sites": [["Ca", "4c", 0, 0.1009, 0.25], ["Ca", "4c", 0, 0.2852, 0.25], ["Pd", "4c", 0, 0.4658, 0.25], ["N", "4c", 0, 0.6917, 0.25]], "relaxed_in": "r²SCAN", "starting_structure": "a calculated one from the Alexandria database"}, "ground_state": {"method": "r²SCAN", "program": "our DFT code", "energy_above_hull_meV_per_atom": 117, "magnetic_order": "none"}, "notes_on_the_results": {"notes": ["Within 1.5 eV of the Fermi level the density of states, per eV and atom and averaged over about 0.1 eV, is highest (1.97) at −0.75 eV. It stays above half of that from −1.43 to −0.53 eV. Within 1.5 eV of the Fermi level it is lowest (0.088) at +1.35 eV."]}, "run_times": {"this_property": ["Our DFT code, r²SCAN single point with density of states, 2 runs (8 atoms, 800 k-points, 5,054-point k-mesh for the density of states): 67 to 72 s each on 16 vCPUs (Intel Xeon).", "Of these, the runs added for the analysis of the shells (methods run: r²SCAN) used 19 vCPU-minutes.", "Of these, the runs added for the analysis of the Fermi level (methods run: r²SCAN) used 18 vCPU-minutes.", "A calculation may also rest on runs that weren't added for it."]}}